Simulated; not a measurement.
{"formula": "Ag2HgSnTe3S", "space_group": "Cm", "property": "dielectric response", "method": {"name": "r²SCAN perturbation theory for the field, and r²SCAN+rVV10 finite displacements for the vibrations, at 0 K", "program": "dft", "known_error": "In our tests against measurements, in r²SCAN, electronic permittivities were typically 5% off (81 crystals)."}, "notes": ["The remaining notes are on the crystal's structure and ground state.", "The ground state's two gaps alone don't show whether spin–orbit coupling has inverted the bands.", "r²SCAN+rVV10 puts Cu's and Ag's filled d levels too high, so such a compound's gap is typically 0.6 to 1.1 eV too narrow, and can close."], "caution": "Some of these results are doubtful; see the notes after them.", "values": {"static_permittivity": null, "electronic_permittivity": null, "ionic_permittivity": null, "refractive_index": null, "principal_refractive_indices": null, "birefringence": null, "reflectance_below_the_gap": null, "electronic_polarisability_Å3_per_formula_unit": null, "static_permittivity_tensor": null, "electronic_permittivity_tensor": null, "born_charges_e": null, "infrared_active_frequencies_cm-1": null, "permittivity_that_each_adds": null, "other_optical_frequencies_cm-1": null, "highest_polar_longitudinal_frequency_cm-1": null}, "structure": {"cell": {"a": 8.739, "b": 8.94, "c": 7.628, "beta": 124.69}, "sites": [["Ag", "4b", 0, 0.219, 0], ["Hg", "2a", 0.5279, 0, 0.4713], ["Sn", "2a", 0.0243, 0, 0.4622], ["Te", "2a", 0.6351, 0, 0.1879], ["Te", "4b", 0.1214, 0.2446, 0.7298], ["S", "2a", 0.1451, 0, 0.2423]], "relaxed_in": "r²SCAN+rVV10", "starting_structure": "a calculated one from the Open Quantum Materials Database"}, "ground_state": {"method": "r²SCAN+rVV10", "program": "dft", "energy_above_hull_meV_per_atom": 46, "magnetic_order": "none"}, "notes_on_the_results": {"notes": ["The numbers that follow are only as calculated, and are too unsure to count as results. In r²SCAN+rVV10 the least direct gap is only 0.26 eV, under our limit of 0.3 eV, below which the response to a field may not be converged.", "Electronic permittivity ε∞, with the ions held: 13.60 along b, and from 11.20 to 12.88 in the plane of a and c, with a mean of 12.56. Well below the gap and above the vibrations, the mean gives a refractive index of 3.544, and the birefringence is 0.341. The least direct gap is only 0.26 eV in r²SCAN, whose gaps are usually too narrow, so the electronic permittivity and the figures that follow from it may be too large. In our tests r²SCAN's ε∞ was 7% above measurement in GaAs, but 29% in Cu₂O, whose band edge has d states.", "Born charges in e, as means over directions: Ag +1.20, Hg +2.87 (principal values +2.34, +2.99 and +3.27), Sn +2.97, Te1 −1.74 (principal values −2.39, −1.61 and −1.20), Te2 −1.84 (principal values −2.92, −1.73 and −0.87), S −2.82 (principal values −4.01, −2.45 and −2.01).", "Static permittivity, with the ions free and the cell held: 19.6 along b, and from 15.3 to 18.8 in the plane of a and c, with a mean of 17.9. Of the 5.33 that the ions add to the mean permittivity, 0.86 comes from the vibration at 21 cm⁻¹ (kinetic energy 51% Hg, 25% Ag and 20% Te), 0.55 from that at 97 cm⁻¹ (45% Ag, 31% Te and 12% Hg) and 0.54 from that at 33 cm⁻¹ (64% Ag and 24% Te). The lowest vibration that adds 0.1 or more is at 20 cm⁻¹ (45% Ag, 28% Hg and 25% Te), and adds 0.18. The polar vibrations' mean frequency, weighted by what each adds and taken over inverse squares, is 40 cm⁻¹.", "Optical vibrations at Γ, without the longitudinal shift, run from 20 to 307 cm⁻¹, and number 21. The lowest optical vibration's kinetic energy is 45% Ag, 28% Hg and 25% Te, and the highest one's 81% S and 18% Sn. With the field that a long polar wave brings, the highest frequency in any direction is 322 cm⁻¹.", "Spin–orbit coupling may invert the bands, and these values, which leave it out, could then be far off."]}, "run_times": {"this_property": ["r²SCAN+rVV10 finite-difference Γ-point phonons with their ground state (8 atoms, 144 k-points): 7.6 min on 16 vCPUs (Intel Xeon).", "r²SCAN DFPT permittivity and Born charges with their ground state (8 atoms, 144 k-points, 900-point k-mesh for the density and further k-points of its own for the field's response): 3.3 min on 16 vCPUs (Intel Xeon).", "Together these used 2.9 vCPU-hours."]}}